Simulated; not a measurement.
{"formula": "ZnAl2", "space_group": "P-3m1", "property": "electric field gradients and quadrupole couplings", "method": {"name": "r²SCAN", "program": "dft", "known_error": "In our tests on 74 crystals, 83 quadrupole couplings of various elements lay typically 10% from the measured ones, and within 25% four times in five, though small ones can be far off."}, "notes": ["The gradients are for atoms at rest. Vzz is the tensor's principal value of largest size. A coupling is the size of eQVzz/h, for the isotope's tabulated quadrupole moment Q (Stone, IAEA, INDC(NDS)-0833, 2021)."], "caution": "Some of these results are doubtful; see the notes after them.", "structure": {"cell": {"a": 2.815, "c": 6.787}, "sites": [["Zn", "1a", 0, 0, 0], ["Al", "2d", "1/3", "2/3", 0.3304]], "relaxed_in": "r²SCAN", "starting_structure": "a calculated one from the Materials Project"}, "values": {"sites": {"Zn": {"Vzz_1e21_V_per_m2": -1.73, "asymmetry": 0.0, "isotope": "67Zn", "quadrupole_coupling_size_MHz": 5.12, "highest_NQR_line_MHz": 1.54}, "Al": {"Vzz_1e21_V_per_m2": 0.29, "asymmetry": 0.0, "Vzz_axis": "along c", "isotope": "27Al", "quadrupole_coupling_size_MHz": 1.04, "highest_NQR_line_MHz": 0.311}}}, "ground_state": {"method": "r²SCAN", "program": "dft", "energy_above_hull_meV_per_atom": 26, "magnetic_order": "none"}, "notes_on_the_results": {"notes": ["By Löwdin's projections, Al's p orbital along the axis of Vzz holds 0.88 electrons, and the two across it 0.74 each on average. These counts move charge from anions to cations, so they compare only between sites with like neighbours, and to about 0.03 electron. In our tests an imbalance of under 0.2 electron followed the gradient poorly.", "At Zn, a coarser mesh of k-points may change the gradient by up to a quarter, or by 0.04 × 10²¹ V/m² where it is small."]}, "run_times": {"this_property": ["r²SCAN single point with electric field gradients (3 atoms, 23,814 k-points): 9 s on 16 vCPUs (AMD EPYC).", "r²SCAN single point with electric field gradients (3 atoms, 9,000 k-points): 10 s on 4 vCPUs (AMD EPYC).", "r²SCAN single point (3 atoms, 4,608 k-points): 12 s on 4 vCPUs (AMD EPYC).", "Together these used 3.9 vCPU-minutes."]}}